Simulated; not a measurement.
{"formula": "Ga2Sn2Bi", "space_group": "P4/mbm", "property": "plasma frequency and Fermi velocity", "method": {"name": "r²SCAN+rVV10", "program": "The DFT code and BoltzTraP2 26.3.1", "known_error": "In our tests on 28 metals, its plasma frequencies missed the measured ones by 13% in the median and were mostly too high, most of all in the magnets Fe and FeSn, at 1.7 and 2.6 times the measured."}, "notes": ["BoltzTraP2 interpolated the bands from 1404 irreducible k-points. The sums over the Fermi surface are at 300 K, without spin–orbit coupling. The plasma frequency is Drude's, unscreened. All electrons are taken to have one mean free path λ, which isn't calculated. Correlations that make electrons heavier are left out."], "values": {"plasma_frequency_eV": 7.06, "rms_fermi_velocity_1e5_m_per_s": 10.5, "resistivity_times_mean_free_path_1e-16_ohm_m2": 11.0, "lowest_plasma_frequency_eV": 6.3, "highest_plasma_frequency_eV": 8.38, "resistivity_times_mean_free_path_along_best_axis_1e-16_ohm_m2": 8.54, "resistivity_times_mean_free_path_along_worst_axis_1e-16_ohm_m2": 12.9}, "structure": {"cell": {"a": 8.646, "c": 3.286}, "sites": [["Ga", "4g", 0.1353, 0.6353, 0], ["Sn", "4h", 0.3413, 0.8413, 0.5], ["Bi", "2b", 0, 0, 0.5]], "relaxed_in": "r²SCAN+rVV10", "starting_structure": "a calculated one from the Alexandria database"}, "ground_state": {"method": "r²SCAN+rVV10", "program": "dft", "energy_above_hull_meV_per_atom": 160, "magnetic_order": "none"}, "notes_on_the_results": {"notes": ["The plasma frequency is 6.30 eV in the ab plane and 8.38 along c, with a root mean square of 7.06. On their own k-mesh, these sums have 0.42 states per eV and atom at the Fermi level.", "The resistivity times λ is 12.9 × 10⁻¹⁶ Ω m² in the ab plane and 8.54 along c, with a harmonic mean of 11.0."]}, "run_times": {"this_property": ["r²SCAN+rVV10 single point with band energies, 9 runs (10 atoms, 192 k-points): from 7 s (bands at 45 k-points) to 48 s (bands at 1,404 k-points) on 16 vCPUs (AMD EPYC), summing to 3.0 min.", "BoltzTraP2, band interpolation and Boltzmann transport, 5 runs (10 atoms, 10 bands): from 19 s (105 irreducible k-points) to 30 s (1,404 irreducible k-points) on 4 vCPUs (Intel Xeon), summing to 1.9 min.", "Together these used 56 vCPU-minutes."]}}